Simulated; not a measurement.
{"formula": "CsCaBr3", "space_group": "Pm-3m", "property": "infrared spectrum", "method": {"name": "r²SCAN+rVV10, from the harmonic vibrations at Γ and the Born charges, with the response to a field in r²SCAN", "program": "dft", "known_error": "In our tests of r²SCAN on 200 measured infrared and Raman lines of 41 crystals, half of the frequencies were within 1.6% and nine in ten within 7%, soft ones worst, but no intensity was compared with a measurement."}, "notes": ["By symmetry, the optical modes are 3T1u, seen in infrared spectra alone; and T2u, seen in neither.", "Only a few kinds of bond are examined in naming a mode's motion, so it may also stretch others.", "The lines are at their harmonic, transverse frequencies. Stability away from Γ wasn't calculated. Intensities are areas, averaged over directions and for a mole of the formula as it's written. A relative one has the largest as 100, and is null where symmetry forbids the line. Only the main shares of the kinetic energy are given.", "The remaining notes are on the crystal's structure and ground state.", "The gap of a halide in r²SCAN+rVV10 is typically 25 to 35% too narrow, by our tests."], "values": {"infrared_active_lines": 3, "strongest_line_cm-1": 219, "its_intensity_km_per_mol": 535, "total_intensity_km_per_mol": 669, "highest_polar_longitudinal_frequency_cm-1": 258, "lines": [{"frequency_cm-1": 40, "symmetry": "T1u", "relative_intensity": 14, "raman_active": false, "kinetic_energy": "Cs 67%, Br 30%"}, {"frequency_cm-1": 44, "symmetry": "T2u", "relative_intensity": null, "raman_active": false, "kinetic_energy": "Br 100%"}, {"frequency_cm-1": 74, "symmetry": "T1u", "relative_intensity": 12, "raman_active": false, "kinetic_energy": "Br 72%, Ca 27%"}, {"frequency_cm-1": 219, "symmetry": "T1u", "relative_intensity": 100, "raman_active": false, "kinetic_energy": "Ca 61%, Br 39%", "motion": "stretches Ca–Br"}]}, "structure": {"cell": {"a": 5.656}, "sites": [["Cs", "1a", 0, 0, 0], ["Ca", "1b", 0.5, 0.5, 0.5], ["Br", "3c", 0, 0.5, 0.5]], "relaxed_in": "r²SCAN+rVV10", "starting_structure": "a calculated one from the Materials Project"}, "ground_state": {"method": "r²SCAN+rVV10", "program": "dft", "energy_above_hull_meV_per_atom": 0, "magnetic_order": "none"}, "notes_on_the_results": {"notes": ["The Born charges, as means over directions and each element's atoms, are 1.32 for Cs, 2.43 for Ca and −1.25 for Br. A line's dipole needn't follow from the mean Born charges, since their principal values run from −1.97 to −0.89 for Br. A flat surface's strongest phonon polariton, at which the permittivity is −1, lies at 248 cm⁻¹."]}, "run_times": {"this_property": ["r²SCAN+rVV10 finite-difference Γ-point phonons with their ground state (5 atoms, 54 k-points): 24 s on 4 vCPUs (Intel Xeon).", "r²SCAN DFPT permittivity and Born charges with their ground state (5 atoms, 54 k-points, further k-points of its own for the field's response): 16 s on 4 vCPUs (AMD EPYC).", "Together these used 2.7 vCPU-minutes."]}}